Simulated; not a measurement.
{"formula": "Ti4Ni3Pd", "space_group": "R-3m", "property": "Bader charges", "method": {"name": "r²SCAN, with Bader's analysis of the density", "program": "our DFT code", "known_error": "In our tests on over 100 crystals, our DFT code's and VASP's mean charges of an element differed by 0.01 e in the median, and by about 0.3 e at most, in perchlorates, where our DFT code's match a calculation with all the electrons."}, "notes": ["Sites are numbered by element in the order of the structure's list, and are given only where an element's atoms differ by 0.05 e or more.", "A Bader charge is not an oxidation state: in a salt it's usually smaller, and in an alloy it also counts how the atoms share the space.", "Our own script averages the atoms' charges, and gives any maximum of the density on a bond between two like atoms of a non-metal or metalloid to those atoms.", "Electrons between the atoms, as in an electride, count as an atom's unless the density has a maximum there.", "The remaining notes are on the crystal's structure and ground state.", "r²SCAN can give a metal moments that are too large, or that the real one lacks, and can choose the wrong order."], "caution": "The crystal's structure or ground state is in some doubt; see the notes after the results.", "values": {"mean_charges_e": {"Ti": 1.31, "Ni": -1.27, "Pd": -1.44}, "charges_of_unlike_sites_e": {"Ti1": 1.4, "Ti2": 1.23, "Ni1": -1.55, "Ni2": -1.14}, "mean_basin_volumes_Å3": {"Ti": 10.4, "Ni": 16.8, "Pd": 20.1}}, "structure": {"cell": {"a": 4.301, "c": 20.963}, "sites": [["Ti", "6c", 0, 0, 0.1173], ["Ti", "6c", 0, 0, 0.3675], ["Ni", "3a", 0, 0, 0], ["Ni", "6c", 0, 0, 0.2389], ["Pd", "3b", 0, 0, 0.5]], "relaxed_in": "r²SCAN", "starting_structure": "a calculated one from the Alexandria database"}, "ground_state": {"method": "r²SCAN", "program": "our DFT code", "energy_above_hull_meV_per_atom": 82, "magnetic_order": "ferromagnetic", "kind_of_order_is_decided_in_this_method": false}, "notes_on_the_results": {"notes": ["The remaining notes are on the crystal's structure and ground state.", "The magnetic order is undecided, since the lowest states are too close to rank with confidence."]}, "run_times": {"this_property": ["Our DFT code, r²SCAN single point with Bader charges (8 atoms, 864 k-points, spin-polarised): 43 s on 16 vCPUs (AMD EPYC)."]}}